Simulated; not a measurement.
{"formula": "Tl3SbSe3", "space_group": "P2_13", "property": "effective masses", "method": {"name": "r²SCAN+rVV10 without spin–orbit coupling or phonons, as the bare bands' conductivity masses, averaged over each edge's carriers at 300 K", "program": "The DFT code and BoltzTraP2 26.3.1", "known_error": "In our tests against HSE06 with spin–orbit coupling, r²SCAN's mean masses were 8% off for the electrons of 12 semiconductors and 13% off for the holes of nine, which were mostly too light."}, "notes": ["The distance to the next band is the least at one k-point, among the states within 0.1 eV of the edge.", "Spin–orbit coupling on its heavy atoms can change the masses markedly.", "Coordinates of k are in the reciprocal axes of the conventional cell.", "The remaining notes are on the crystal's structure and ground state.", "The gap in r²SCAN+rVV10 is typically 20 to 30% too narrow, by our tests.", "With spin–orbit coupling a gap in r²SCAN+rVV10 is usually too narrow, so it needn't be nearer the real one than the gap without."], "caution": "The crystal's structure or ground state is in some doubt; see the notes after the results.", "structure": {"cell": {"a": 9.45}, "sites": [["Tl", "4a", 0.0505, 0.0505, 0.0505], ["Tl", "4a", 0.5905, 0.5905, 0.5905], ["Tl", "4a", 0.8052, 0.8052, 0.8052], ["Sb", "4a", 0.3021, 0.3021, 0.3021], ["Se", "12b", 0.0529, 0.2368, 0.3962]], "relaxed_in": "r²SCAN+rVV10", "starting_structure": "a calculated one from the Materials Project"}, "values": {"electron_mass_mₑ": 0.64, "electron_density_of_states_mass_mₑ": 2.5, "effective_density_of_conduction_states_at_300_K_per_cm3": 9.8e+19, "conduction_bottom_at": "near k = (0.41, 0.02, 0.02)", "distance_to_the_next_conduction_band_eV": 0.0, "hole_mass_mₑ": 1.4, "hole_density_of_states_mass_mₑ": 3.9, "effective_density_of_valence_states_at_300_K_per_cm3": 1.9e+20, "valence_top_at": "near k = (0.45, 0.42, 0.44)", "distance_to_the_next_valence_band_eV": 0.0}, "ground_state": {"method": "r²SCAN+rVV10", "program": "dft", "energy_above_hull_meV_per_atom": 0, "magnetic_order": "none"}, "notes_on_the_results": {"notes": ["Two bands meet at the valence top, to within 5 meV.", "The remaining notes are on the crystal's structure and ground state.", "Learned potentials relaxed some other structures of this formula and put them higher, and DFT didn't calculate them, so one may still be lower.", "The ground state's band edges weren't searched for again with spin–orbit coupling, so its gap with that may be too wide."]}, "run_times": {"this_property": ["r²SCAN+rVV10 single point with band energies, 7 runs (28 atoms, 3×3×3 k-mesh): from 14 s (bands at 8 k-points) to 6.8 min (bands at 320 k-points) on 16 vCPUs (AMD EPYC), summing to 23 min.", "BoltzTraP2, band interpolation and Boltzmann transport (28 atoms, 8 bands, 451 irreducible k-points): 6 s on 4 vCPUs (AMD EPYC).", "Together these used 6.1 vCPU-hours."]}}